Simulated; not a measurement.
{"formula": "Zr2Cu2Al3", "space_group": "Cmcm", "property": "electric field gradients and quadrupole couplings", "method": {"name": "r²SCAN", "program": "dft", "known_error": "In our tests on 74 crystals, 83 quadrupole couplings of various elements lay typically 10% from the measured ones, and within 25% four times in five, though small ones can be far off."}, "notes": ["The gradients are for atoms at rest. Vzz is the tensor's principal value of largest size. A coupling is the size of eQVzz/h, for the isotope's tabulated quadrupole moment Q (Stone, IAEA, INDC(NDS)-0833, 2021). A site's number counts its element's sites in the structure's order."], "caution": "Some of these results are doubtful; see the notes after them.", "structure": {"cell": {"a": 4.122, "b": 17.638, "c": 6.476}, "sites": [["Zr", "4c", 0, 0.0372, 0.25], ["Zr", "4c", 0, 0.8422, 0.25], ["Cu", "8f", 0, 0.3008, 0.5487], ["Al", "4c", 0, 0.2113, 0.25], ["Al", "8f", 0, 0.4322, 0.054]], "relaxed_in": "r²SCAN", "starting_structure": "a calculated one from the Alexandria database"}, "values": {"sites": {"Zr1": {"Vzz_1e21_V_per_m2": -4.84, "asymmetry": 0.06, "isotope": "91Zr", "quadrupole_coupling_size_MHz": 20.6, "highest_NQR_line_MHz": 6.17}, "Zr2": {"Vzz_1e21_V_per_m2": 5.23, "asymmetry": 0.97, "isotope": "91Zr", "quadrupole_coupling_size_MHz": 22.3, "highest_NQR_line_MHz": 5.92}, "Cu": {"Vzz_1e21_V_per_m2": -1.73, "asymmetry": 0.89, "Vzz_axis": "at 44° to its shortest bond (to Al)", "isotope": "63Cu", "quadrupole_coupling_size_MHz": 9.22, "highest_NQR_line_MHz": 5.18}, "Al1": {"Vzz_1e21_V_per_m2": -1.69, "asymmetry": 0.4, "isotope": "27Al", "quadrupole_coupling_size_MHz": 5.99, "highest_NQR_line_MHz": 1.75}, "Al2": {"Vzz_1e21_V_per_m2": 0.76, "asymmetry": 0.16, "isotope": "27Al", "quadrupole_coupling_size_MHz": 2.71, "highest_NQR_line_MHz": 0.808}}}, "ground_state": {"method": "r²SCAN", "program": "dft", "energy_above_hull_meV_per_atom": 108, "magnetic_order": "none"}, "notes_on_the_results": {"notes": ["By Löwdin's projections, Cu's d orbitals hold 9.70 electrons, and dxy + dx²−y² − (dxz + dyz)/2 − dz² is +0.02, with z along the axis of Vzz. These counts move charge from anions to cations, so they compare only between sites with like neighbours, and to about 0.03 electron. A positive imbalance makes Vzz more positive, but uneven p orbitals, which aren't counted, often outweigh it.", "At Zr1, Zr2, Al1 and Al2, a coarser mesh of k-points may change the gradient by up to a quarter, or by 0.04 × 10²¹ V/m² where it is small.", "Where the asymmetry is near 1, Vzz's sign and axis say little."]}, "run_times": {"this_property": ["r²SCAN single point with electric field gradients, 2 runs (14 atoms): 5 s (360 k-points) and 11 s (864 k-points) on 16 vCPUs (AMD EPYC).", "r²SCAN single point (14 atoms, 360 k-points): 7 s on 16 vCPUs (AMD EPYC).", "Together these used 6.1 vCPU-minutes."]}}